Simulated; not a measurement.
{"formula": "Al2AsP", "space_group": "P-4m2", "property": "point defect", "of": {"defect": "As on P's site"}, "method": {"name": "DD-RSH-CAM supercell at one k-point, with the atoms held where r²SCAN left them after a search in PBEsol, and corrected for its size", "program": "VASP 6.6.1, with our DFT code for the band gap and the permittivities, and pydefect 0.10.1 for the correction"}, "notes": ["Charges from +2 to −2 were calculated, in a supercell of 48 atoms whose images lie 10.4 Å apart. There, at one mean-value k-point, away from Γ, VASP relaxed 16 defect structures with PBEsol, and then, with r²SCAN, the best at each charge that the defect held. A relaxation stops, often at its first step in the second functional, once it is predicted to gain under 4 meV more in the first or 8 meV in the second, and that gain is counted. One that runs out of steps may have up to 50 meV left. The size correction (after Kumagai and Oba) uses a static permittivity of 9.8 to 9.9 by axis.", "An electron that might trap itself beside it wasn't sought. Only the nearest neighbours are listed, so longer bonds may be left out.", "The remaining notes are on the crystal's structure and ground state.", "The gap in r²SCAN is typically 20 to 30% too narrow, by our tests."], "caution": "Some of these results are doubtful; see the notes after them.", "structure": {"cell": {"a": 3.943, "c": 5.578}, "sites": [["Al", "2g", 0, 0.5, 0.2581], ["As", "1a", 0, 0, 0], ["P", "1c", 0.5, 0.5, 0.5]], "relaxed_in": "r²SCAN", "starting_structure": "a calculated one, made by putting other elements into a structure from the Materials Project or the Crystallography Open Database and relaxing it with the learned potential PET-OMat"}, "values": {"host_band_gap_eV": 2.11, "stable_charges": [0], "transition_levels": []}, "ground_state": {"method": "r²SCAN", "program": "our DFT code", "energy_above_hull_meV_per_atom": 7, "magnetic_order": "none"}, "notes_on_the_results": {"notes": ["VASP then ran DD-RSH-CAM on one of the defect's structures and on the perfect cell, with the atoms held. Those are the states that were stable in r²SCAN or might become so, and the hybrid hasn't tested any other charge. The valence-band top is the perfect cell's highest level, moved by r²SCAN's step from its k-point to the true top, and the gap of 2.1 eV is DD-RSH-CAM's by our DFT code. DD-RSH-CAM's share of exact exchange falls from 100% at short range to 13% at long range, which is the inverse of the crystal's electronic permittivity, and is half way between at 0.4 Å.", "The defect is neutral at every Fermi level, with no level found in the gap. No positive state was found to be stable in the gap. No negative state was found to be stable in the gap.", "Counting from the valence-band top, the study from r²SCAN's energies, in HSE06's gap of 1.9 eV, has no level in the gap.", "At a charge of 0, it has 4 Al at 2.45 Å, where P had 4 Al at 2.39 Å.", "Another form of this crystal is 3 meV per atom lower, so this one may be unstable to a distortion that this supercell can't hold."], "on_the_method": {"known_error": "This sort of defect wasn't checked systematically, but donors' levels deeper than 0.1 eV were 0.4 eV from measured ones on average, and anion vacancies' 0.2 eV."}}, "run_times": {"this_property": ["Our DFT code, r²SCAN DFPT permittivity and Born charges with their ground state (4 atoms, 245 k-points, 700-point k-mesh for the density and further k-points of its own for the field's response): 4 s on one H100 GPU.", "Our DFT code, RPA@r²SCAN dielectric matrix at one q-point with its ground state (4 atoms, 4 k-points, 779 empty bands, 150 eV screening cutoff): 6 s on 4 vCPUs (AMD EPYC).", "Our DFT code, DD-RSH-CAM single point (4 atoms, 108 k-points): 12 s on 16 vCPUs (AMD EPYC).", "Our DFT code, r²SCAN single point (4 atoms, 96 k-points): 5 s on 4 vCPUs (AMD EPYC).", "Our DFT code, HSE06 single point (4 atoms, 108 k-points): 10 s on 16 vCPUs (AMD EPYC).", "Our DFT code, r²SCAN single point with band energies (4 atoms, 216 k-points, bands at 4 k-points): 6 s on 4 vCPUs (AMD EPYC).", "Our DFT code, r²SCAN DFPT Γ-point phonons, permittivity and Born charges with their ground state (4 atoms, 245 k-points, 700-point k-mesh for the density and further k-points of its own for the field's response): 57 s on 4 vCPUs (AMD EPYC).", "pydefect, finite-size charge corrections, 14 runs: 2 s each on 4 vCPUs (AMD EPYC), summing to 28 s.", "Its runs, timed or not, include those on the perfect crystal, and the semilocal search for the defect's structures."]}}